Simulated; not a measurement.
{"material": "amorphous SiO₂/largely crystalline HfO₂ with an oxide layer of 75% Nb and 25% Al", "family": "dipole layers between amorphous silica and largely crystalline hafnia", "design": {"dopant": "Nb", "codopant": "Al", "share": 25}, "added_cations_1e14_per_cm2": {"Al": 1.81, "Nb": 5.44}, "method": "Learned potentials made this structure. NEP89 quenched the two films, and PET-MAD relaxed them, and then, with every mass set to 25 u, melted the middle of the stack at 5000 K, held it at 3200 K for 4.5 ps, cooled it to 1400 K in 9 ps and then to 100 K, and relaxed it. r²SCAN at 500 eV (PAW, Γ point, dipole correction) then relaxed it for up to 12 steps, towards 0.12 eV/Å. Atoms tagged 0 stayed where the potentials put them, and those tagged 2 moved as one body. The undoped stacks' and crystalline oxides' values were calculated beforehand in the DFT code, with the same PAW files. A threshold shift is the vacuum step of a blank, which is the same stack with a layer of HfO₂, less this stack's.", "check_against_measurements": "This method missed its check: for six elements, differences between mean shifts were 0.32 V off, where 0.25 was allowed and predicting no change gives 0.44. That supports a large change's direction, and not its size. The other quantities are unchecked. Measured with Al alone, in other stacks: +40 mV for each 10¹⁴/cm² (Suarez-Segovia et al., IEEE Electron Device Letters), and +0.12 V for 0.56 nm of its oxide (Zheng et al., IEEE Transactions on Electron Devices, 2022). No measured shift was compared for Nb.", "limits": "There is no silicon channel, gate metal or fixed charge, and the layer was put at the interface by hand. The potentials have no explicit long-range electrostatics. PET-MAD's energies favour large dipoles more than r²SCAN's do, so it probably exaggerates differences between layers. The slab's free faces can set its gap. The melt's height is fixed by an assumed volume for each oxide, which the added thickness mostly repeats.", "note": "This is one small glass. Its step scatters from glass to glass by 0.6 to 1.2 V, depending on the layer, so only the mean of many is a prediction. A state's shares are as the DFT code divides it among the atoms, and another division would give other shares.", "zero_of_the_shifts": "The blank only adds HfO₂ to HfO₂, which should shift nothing, yet its vacuum step lies 0.26 ± 0.05 V from that of the stack with no layer, for an unknown cause. So the zero of these shifts is unsure by about that much, and those from the blank were mostly more negative than the measured ones. This layer's mean shift is negative from the blank and positive from the stack with no layer, so the calculation doesn't show which way it moves a threshold.", "threshold_shift_of_all_cells_V": {"mean": -0.023, "standard_error": 0.067, "cells": 127, "mean_from_the_stack_with_no_layer": 0.238}, "r2SCAN": {"vacuum_step_hafnia_less_silica_eV": -1.387, "slab_gap_eV": 2.919, "highest_filled_state_shares": {"O": 0.93, "Si": 0.0, "Hf": 0.01, "Nb": 0.02, "Al": 0.04}, "lowest_empty_state_shares": {"O": 0.32, "Si": 0.01, "Hf": 0.01, "Nb": 0.66, "Al": 0.0}, "threshold_shift_V": -0.616, "largest_force_left_eV_per_angstrom": 0.099, "dopants": {"Al": {"effective_coordination_number": 4.08, "oxygen_bond_angstrom": 1.785, "share_of_its_oxygens_on_Si": 0.12, "share_of_its_oxygens_on_Hf": 0.25}, "Nb": {"effective_coordination_number": 4.65, "oxygen_bond_angstrom": 1.918, "share_of_its_oxygens_on_Si": 0.26, "share_of_its_oxygens_on_Hf": 0.56}}, "Si_O_Si_bridges": 44, "oxygens_on_one_Si": 8, "O_O_bonds": 0}, "structure_from_the_learned_potentials": {"cell_angstrom": [10.5, 10.5, 30.0], "elements": "O O Si O Si Si Si O O O O Si O O O O O O O Si O Si O Si O Si Si O O Si O Si O O O O O Si O O Si O Si Si O O Si O O O O Si Si O O O Si O Si O O O O O O O O Si O Si Si O Hf O O Hf O Hf O O Hf O Hf O O O O O Hf Hf O O Hf O O O O Hf O O Hf O O O O O O O Hf Hf O O O O Hf O Hf O Hf Hf O O Hf Hf Hf O O Hf O O Hf O Hf O O O O Hf O Hf O O O O O O Nb O O O O Al O O O O Nb Nb O Al Nb O O O O Nb O O Nb O", "tags": "01110001101101101001010101101101101111000100010111111011000110001001110122111111122221211221121121211211112212212122222112221121222221112211212111111111111111111111111111", "positions_angstrom": [[1.367, 3.552, 9.15], [1.422, 5.27, 11.192], [6.752, 5.057, 9.639], [4.797, 4.448, 13.457], [2.68, 0.043, 7.355], [1.785, 3.06, 7.654], [7.221, 2.867, 6.039], [5.438, 0.136, 13.982], [8.877, 9.002, 11.0], [1.906, 1.447, 7.587], [6.973, 0.425, 11.586], [5.353, 7.34, 11.366], [5.672, 4.278, 8.742], [8.948, 3.122, 15.639], [5.391, 6.835, 12.909], [3.459, 10.0, 8.701], [2.86, 2.802, 13.654], [0.466, 3.497, 6.728], [2.461, 7.602, 8.68], [1.308, 2.894, 14.136], [6.526, 1.433, 5.637], [0.56, 8.414, 13.42], [8.234, 2.994, 7.391], [7.41, 9.619, 10.726], [9.153, 5.465, 6.661], [6.004, 5.515, 13.682], [7.588, 2.349, 15.197], [6.089, 9.77, 6.871], [10.07, 0.713, 11.05], [6.211, 1.076, 12.861], [8.081, 5.749, 8.979], [10.347, 9.642, 10.856], [1.169, 2.637, 11.415], [5.876, 3.805, 6.251], [0.422, 1.636, 13.55], [0.838, 9.146, 12.014], [5.851, 6.096, 10.479], [1.911, 3.824, 10.658], [10.291, 7.312, 7.974], [7.688, 7.738, 7.449], [4.943, 3.433, 7.562], [6.981, 1.209, 16.209], [8.811, 6.591, 7.782], [9.366, 3.856, 6.508], [3.839, 0.305, 6.207], [3.953, 8.016, 10.804], [5.399, 0.698, 6.604], [3.465, 3.702, 11.155], [9.44, 5.41, 11.843], [7.34, 4.754, 13.119], [1.894, 8.716, 14.341], [0.432, 5.446, 12.474], [8.317, 4.25, 11.938], [5.242, 8.067, 8.661], [7.4, 3.992, 10.649], [1.216, 2.828, 15.754], [3.756, 8.474, 9.233], [8.5, 3.417, 5.119], [6.584, 8.789, 8.039], [5.091, 2.09, 12.323], [0.704, 6.828, 13.202], [1.533, 9.385, 7.058], [3.312, 3.668, 7.352], [7.314, 9.8, 9.088], [7.388, 1.811, 13.703], [0.505, 9.265, 9.451], [5.182, 1.82, 7.794], [10.385, 1.925, 12.04], [0.687, 4.288, 13.574], [4.042, 3.276, 12.642], [1.046, 8.33, 8.237], [9.102, 2.87, 12.126], [8.323, 9.64, 23.347], [4.825, 0.576, 24.874], [10.127, 9.628, 19.402], [1.547, 0.021, 19.298], [1.428, 9.38, 21.181], [5.872, 2.57, 17.416], [8.308, 9.363, 21.209], [3.094, 6.5, 19.357], [9.985, 2.771, 20.73], [10.07, 5.508, 23.065], [1.318, 4.389, 23.351], [3.073, 0.252, 23.062], [3.071, 5.5, 23.056], [7.182, 9.13, 15.606], [10.073, 0.257, 23.054], [3.155, 9.246, 19.173], [1.346, 5.325, 19.579], [6.572, 6.976, 24.447], [1.32, 0.574, 24.875], [6.56, 6.0, 15.134], [4.854, 0.054, 19.492], [1.318, 3.016, 24.825], [9.475, 1.624, 18.466], [4.996, 0.388, 17.36], [4.817, 3.018, 24.829], [8.43, 5.424, 19.308], [3.07, 2.974, 22.869], [4.872, 1.514, 21.043], [6.51, 2.687, 20.756], [8.32, 5.828, 24.881], [4.523, 5.423, 17.6], [3.06, 4.033, 19.378], [1.256, 6.85, 20.999], [8.351, 1.522, 20.895], [10.071, 8.231, 22.868], [6.571, 8.229, 22.864], [6.598, 7.877, 20.767], [10.072, 6.978, 24.453], [4.822, 5.826, 24.87], [9.673, 5.826, 15.843], [10.073, 2.981, 22.867], [8.161, 4.091, 21.06], [3.072, 6.973, 24.444], [3.072, 8.225, 22.86], [10.073, 1.724, 24.449], [6.573, 0.257, 23.057], [6.573, 1.722, 24.452], [3.051, 2.623, 20.763], [5.651, 3.625, 19.151], [8.323, 0.574, 24.875], [1.322, 9.639, 23.346], [3.072, 1.723, 24.453], [10.128, 8.071, 20.726], [4.79, 4.146, 21.28], [8.321, 8.27, 24.82], [3.057, 7.978, 20.783], [4.821, 8.268, 24.818], [8.324, 3.016, 24.822], [4.821, 4.385, 23.35], [6.573, 5.504, 23.059], [8.322, 4.391, 23.352], [1.382, 7.553, 16.885], [6.63, 9.256, 19.262], [6.45, 6.136, 19.516], [1.324, 8.268, 24.819], [4.823, 9.639, 23.346], [1.563, 4.896, 17.549], [8.29, 0.06, 19.489], [1.324, 5.827, 24.876], [4.834, 9.322, 21.181], [6.567, 2.978, 22.871], [10.246, 6.681, 18.944], [1.19, 0.586, 17.387], [3.042, 5.864, 15.278], [7.976, 5.12, 16.203], [9.455, 0.567, 15.695], [8.123, 6.46, 17.563], [7.693, 4.042, 17.826], [6.52, 3.523, 15.635], [8.959, 9.359, 15.552], [1.306, 4.053, 21.246], [4.783, 6.819, 21.086], [1.13, 1.588, 20.577], [6.427, 8.503, 11.275], [3.159, 4.552, 16.745], [10.362, 1.701, 16.757], [3.208, 1.262, 19.258], [10.006, 7.086, 17.163], [5.626, 10.011, 15.781], [4.295, 8.623, 15.998], [8.443, 6.888, 20.8], [9.474, 8.69, 17.002], [10.104, 4.172, 19.331], [2.681, 7.672, 15.666], [9.687, 8.821, 14.084], [6.593, 1.338, 19.085], [4.689, 5.373, 19.671], [4.014, 2.885, 16.734]]}, "structure_after_r2SCAN": {"cell_angstrom": [10.5, 10.5, 30.0], "elements": "O O Si O Si Si Si O O O O Si O O O O O O O Si O Si O Si O Si Si O O Si O Si O O O O O Si O O Si O Si Si O O Si O O O O Si Si O O O Si O Si O O O O O O O O Si O Si Si O Hf O O Hf O Hf O O Hf O Hf O O O O O Hf Hf O O Hf O O O O Hf O O Hf O O O O O O O Hf Hf O O O O Hf O Hf O Hf Hf O O Hf Hf Hf O O Hf O O Hf O Hf O O O O Hf O Hf O O O O O O Nb O O O O Al O O O O Nb Nb O Al Nb O O O O Nb O O Nb O", "tags": "01110001101101101001010101101101101111000100010111111011000110001001110122111111122221211221121121211211112212212122222112221121222221112211212111111111111111111111111111", "positions_angstrom": [[1.367, 3.552, 9.15], [1.366, 5.163, 11.291], [6.762, 5.037, 9.639], [4.645, 4.35, 13.466], [2.68, 0.043, 7.355], [1.785, 3.06, 7.654], [7.221, 2.867, 6.039], [5.361, -0.05, 14.016], [8.838, 8.862, 10.945], [1.906, 1.447, 7.587], [6.927, 0.31, 11.634], [5.318, 7.275, 11.366], [5.672, 4.278, 8.742], [8.762, 2.961, 15.746], [5.32, 6.73, 12.897], [3.459, 10.0, 8.701], [2.777, 2.607, 13.706], [0.466, 3.497, 6.728], [2.461, 7.602, 8.68], [1.231, 2.727, 14.207], [6.526, 1.433, 5.637], [0.444, 8.278, 13.464], [8.234, 2.994, 7.391], [7.386, 9.541, 10.726], [9.153, 5.465, 6.661], [5.874, 5.389, 13.676], [7.419, 2.16, 15.285], [6.089, 9.77, 6.871], [9.981, 0.566, 11.136], [6.14, 0.916, 12.92], [8.081, 5.749, 8.979], [10.306, 9.517, 10.869], [0.994, 2.559, 11.376], [5.876, 3.805, 6.251], [0.346, 1.504, 13.568], [0.759, 8.935, 12.021], [5.828, 6.041, 10.479], [1.827, 3.73, 10.695], [10.291, 7.312, 7.974], [7.688, 7.738, 7.449], [4.943, 3.433, 7.562], [6.791, 1.035, 16.296], [8.811, 6.591, 7.782], [9.366, 3.856, 6.508], [3.839, 0.305, 6.207], [3.94, 7.996, 10.799], [5.399, 0.698, 6.604], [3.36, 3.515, 11.21], [9.378, 5.272, 11.96], [7.189, 4.599, 13.107], [1.744, 8.604, 14.42], [0.373, 5.306, 12.575], [8.235, 4.131, 11.975], [5.242, 8.067, 8.661], [7.415, 3.943, 10.613], [1.095, 2.655, 15.821], [3.756, 8.474, 9.233], [8.5, 3.417, 5.119], [6.584, 8.789, 8.039], [5.032, 1.958, 12.4], [0.605, 6.679, 13.336], [1.533, 9.385, 7.058], [3.312, 3.668, 7.352], [7.314, 9.8, 9.088], [7.312, 1.62, 13.789], [0.505, 9.265, 9.451], [5.182, 1.82, 7.794], [10.274, 1.815, 12.079], [0.637, 4.132, 13.652], [3.947, 3.118, 12.694], [1.046, 8.33, 8.237], [8.97, 2.728, 12.199], [8.004, 9.451, 23.431], [4.506, 0.386, 24.958], [9.816, 9.446, 19.468], [1.24, -0.146, 19.384], [1.114, 9.207, 21.258], [5.664, 2.433, 17.488], [7.996, 9.189, 21.291], [2.789, 6.331, 19.47], [9.69, 2.62, 20.827], [9.752, 5.319, 23.15], [1.0, 4.2, 23.435], [2.754, 0.063, 23.146], [2.753, 5.31, 23.14], [7.043, 8.98, 15.716], [9.754, 0.068, 23.138], [2.851, 9.085, 19.265], [1.049, 5.16, 19.672], [6.254, 6.786, 24.532], [1.002, 0.385, 24.959], [6.411, 5.834, 15.145], [4.553, -0.104, 19.544], [1.0, 2.827, 24.909], [9.226, 1.436, 18.498], [4.778, 0.219, 17.412], [4.499, 2.828, 24.913], [8.132, 5.28, 19.35], [2.752, 2.784, 22.953], [4.581, 1.343, 21.097], [6.219, 2.526, 20.834], [8.001, 5.639, 24.965], [4.198, 5.313, 17.696], [2.767, 3.863, 19.442], [0.953, 6.674, 21.106], [8.079, 1.355, 20.983], [9.753, 8.042, 22.952], [6.253, 8.04, 22.948], [6.296, 7.721, 20.84], [9.754, 6.789, 24.537], [4.503, 5.637, 24.954], [9.49, 5.61, 15.887], [9.754, 2.792, 22.951], [7.843, 3.922, 21.139], [2.754, 6.784, 24.528], [2.753, 8.036, 22.944], [9.755, 1.535, 24.533], [6.255, 0.067, 23.141], [6.254, 1.533, 24.536], [2.757, 2.454, 20.833], [5.375, 3.477, 19.227], [8.005, 0.385, 24.959], [1.003, 9.45, 23.43], [2.754, 1.533, 24.537], [9.832, 7.894, 20.801], [4.474, 3.97, 21.356], [8.003, 8.08, 24.905], [2.76, 7.812, 20.872], [4.503, 8.078, 24.902], [8.005, 2.827, 24.907], [4.503, 4.195, 23.434], [6.254, 5.315, 23.143], [8.004, 4.202, 23.437], [1.262, 7.341, 16.951], [6.344, 9.104, 19.337], [6.147, 6.016, 19.551], [1.006, 8.079, 24.903], [4.505, 9.449, 23.43], [1.255, 4.729, 17.64], [7.999, -0.092, 19.582], [1.006, 5.638, 24.96], [4.534, 9.148, 21.25], [6.248, 2.788, 22.956], [10.0, 6.532, 19.019], [0.966, 0.401, 17.451], [2.815, 5.648, 15.347], [7.788, 4.918, 16.227], [9.284, 0.409, 15.73], [7.945, 6.276, 17.591], [7.394, 3.887, 17.873], [6.327, 3.332, 15.657], [8.825, 9.185, 15.559], [1.008, 3.875, 21.325], [4.493, 6.639, 21.181], [0.82, 1.425, 20.649], [6.412, 8.416, 11.272], [2.868, 4.379, 16.848], [10.168, 1.535, 16.822], [2.899, 1.096, 19.333], [9.839, 6.861, 17.204], [5.471, 9.84, 15.838], [4.149, 8.437, 16.008], [8.146, 6.719, 20.854], [9.41, 8.477, 16.954], [9.791, 4.02, 19.424], [2.521, 7.482, 15.703], [9.538, 8.718, 14.051], [6.332, 1.197, 19.167], [4.397, 5.219, 19.754], [3.816, 2.76, 16.824]]}, "run_times": ["melt and quench of 2 cells with the learned potential PET-MAD, 64 runs (170 atoms): 2,141 to 6,332 s each on 4 vCPUs (AMD EPYC, Intel Xeon).", "r²SCAN relaxation, 128 runs (170 atoms): 119 to 1,205 s each on 16 vCPUs (AMD EPYC, Intel Xeon).", "HSE06 single point, 4 runs (170 atoms): 407 to 812 s each on 16 vCPUs (AMD EPYC)."]}